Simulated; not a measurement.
{"formula": "LiMnVF6", "space_group": "P321", "property": "lattice thermal conductivity", "of": {"temperature_K": 300}, "method": {"name": "the phonons' Boltzmann equation with three-phonon, four-phonon and isotope scattering but none by spins, and wave-like tunnelling between branches, on forces from r²SCAN+U", "program": "The DFT code, phono3py 4.13 and FourPhonon 1.3, with our own scripts for the force constants", "known_error": "In our test of r²SCAN near 300 K on 44 crystals that are bonded in three dimensions, it lay typically 13% above single crystals' measured values and 50% above polycrystals', and one in ten was off by a factor of 2. None of those was a metal or a magnet, or held hydrogen."}, "notes": ["The conductivity is a mean over directions, for the perfect lattice as it is at 0 K, whether or not that survives to this temperature.", "The force constants were fitted to the forces in 52 randomly displaced supercells, with Born charges found by perturbation theory with PBEsol+U, on the crystal as relaxed in that, with a U of 3.9 eV on Mn and 2.4 eV on V.", "The forces are those of the ferrimagnetic state that was calculated, at 0 K. Heat that the spins carry is left out, and so is their scattering of phonons. That scattering would lower the lattice's part, above all where the spins are disordered. In our test at 300 K, MnF₂, MnO and MnTe, and NiO and Fe₂O₃ with a U, came out at 0.7 to 1.4 times their measured conductivities, but Cr₂O₃ at 3.4 times.", "The strongest bonds set the cubic forces' share, which says little of a loosely held atom.", "The carriers' medians are weighted by the heat that each mode carries, and that of the free path needn't be the product of the other two. These medians follow whichever modes still carry the heat, so more scattering can raise them.", "Branches are counted from the lowest at each wavevector.", "The phonons' mesh has 225 wavevectors, and a listed mode's share of the heat is that of all its equivalent wavevectors together. The modes nearest Γ also stand for the longer waves that the mesh misses, so their shares, and those of the lowest frequencies, depend on the mesh.", "Tunnelling between branches is in the conductivity, and is left out of the shares of the heat and of the medians.", "An element's sites are numbered in the order in which the structure lists them.", "The heat capacity and the diffusivity too are the vibrations' alone.", "Wavevectors q are in the reciprocal axes of the conventional cell.", "The remaining notes are on the crystal's structure and ground state.", "In our tests on five chlorides and bromides, the gap in r²SCAN with a U was up to 1.5 eV too narrow. We have tested no fluoride, whose gap may be several eV too narrow.", "r²SCAN+U can choose the wrong magnetic order, or give one to a crystal that really has none."], "caution": "The crystal's structure or ground state is in some doubt; see the notes after the results.", "structure": {"cell": {"a": 8.702, "c": 4.65}, "sites": [["Li", "1a", 0, 0, 0], ["Li", "2d", "1/3", "2/3", 0.5066], ["Mn", "3e", 0.6457, 0, 0], ["V", "3f", 0.314, 0, 0.5], ["F", "6g", 0.1094, 0.5314, 0.2735], ["F", "6g", 0.107, 0.2206, 0.2421], ["F", "6g", 0.2184, 0.7787, 0.7255]], "relaxed_in": "r²SCAN+U (U = 1.7 eV on Mn and 1 eV on V)", "starting_structure": "a measured one from the Crystallography Open Database"}, "values": {"conductivity_W_per_m_K": 3.3, "conductivity_by_axis_W_per_m_K": {"a": 3.0, "b": 3.0, "c": 3.8}, "isotopically_pure_conductivity_W_per_m_K": 3.3, "conductivity_in_100_nm_grains_W_per_m_K": 2.7, "conductivity_by_axis_within_one_100_nm_grain_W_per_m_K": {"a": 2.5, "b": 2.5, "c": 3.1}, "frequency_below_which_heat_is_carried_in_100_nm_grains_cm-1": {"50%": 69, "90%": 186}, "percent_of_heat_by_the_lowest_three_branches_in_100_nm_grains": 70, "lattice_thermal_diffusivity_mm2_per_s": 1.1, "isochoric_heat_capacity_MJ_per_m3_K": 3.07, "heat_carriers": {"median_free_path_nm": 21, "median_speed_km_per_s": 3.0, "median_lifetime_ps": 6.1, "percent_of_heat_capacity_that_carries_half_the_heat": 0.6}, "frequency_below_which_heat_is_carried_cm-1": {"50%": 55, "90%": 162}, "percent_of_heat_by_frequency_cm-1": {"0 to 50": 32, "50 to 75": 36, "75 to 100": 13, "100 to 125": 5, "125 to 150": 2, "150 to 175": 2, "175 to 200": 2, "200 to 225": 1, "225 to 250": 1, "over 250": 4}, "percent_of_heat_by_branch": {"1": 31, "2": 22, "3": 23, "4": 3, "5": 3, "6": 2, "7 to 81": 15}, "modes_that_carry_the_most_heat": [{"branch": 3, "at": "q = (1/5, 0, 0)", "equivalent_wavevectors": 6, "frequency_cm-1": 51, "speed_km_per_s": 5.6, "lifetime_ps": 9.8, "percent_of_heat": 8.1}, {"branch": 1, "at": "q = (1/5, 0, 0)", "equivalent_wavevectors": 6, "frequency_cm-1": 26, "speed_km_per_s": 3.0, "lifetime_ps": 27, "percent_of_heat": 6.5}, {"branch": 3, "at": "q = (0, 0, 1/9)", "equivalent_wavevectors": 2, "frequency_cm-1": 45, "speed_km_per_s": 5.5, "lifetime_ps": 17, "percent_of_heat": 4.3}, {"branch": 2, "at": "q = (1/5, 0, 0)", "equivalent_wavevectors": 6, "frequency_cm-1": 32, "speed_km_per_s": 3.6, "lifetime_ps": 12, "percent_of_heat": 4.2}, {"branch": 1, "at": "q = (0, 1/5, 1/9)", "equivalent_wavevectors": 6, "frequency_cm-1": 32, "speed_km_per_s": 2.7, "lifetime_ps": 23, "percent_of_heat": 3.6}, {"branch": 1, "at": "q = (1/5, 0, 1/9)", "equivalent_wavevectors": 6, "frequency_cm-1": 32, "speed_km_per_s": 2.9, "lifetime_ps": 19, "percent_of_heat": 3.6}, {"branch": 3, "at": "q = (1/5, 0, 1/9)", "equivalent_wavevectors": 6, "frequency_cm-1": 69, "speed_km_per_s": 5.2, "lifetime_ps": 5.1, "percent_of_heat": 3.0}, {"branch": 2, "at": "q = (0, 1/5, 1/9)", "equivalent_wavevectors": 6, "frequency_cm-1": 36, "speed_km_per_s": 3.0, "lifetime_ps": 14, "percent_of_heat": 2.8}], "heat_capacity_weighted_anharmonic_linewidth_percent_of_frequency": 3.7, "cubic_forces_at_classical_thermal_displacements_percent_of_harmonic": 20, "four_phonon_percent_of_heat_carrying_phonons_scattering": 6, "tunnelling_percent_of_conductivity": 23}, "ground_state": {"method": "r²SCAN+U", "program": "dft", "energy_above_hull_meV_per_atom": 0, "magnetic_order": "ferrimagnetic", "kind_of_order_is_decided_in_this_method": false}, "notes_on_the_results": {"notes": ["The conductivity would be 5% higher without four-phonon scattering, and unchanged in the relaxation-time approximation.", "Our own correction for the longest sound waves, which phono3py's mesh samples poorly, gives 14% of the conductivity.", "The grains' walls are taken to scatter every phonon. The conductivity in grains includes 0.77 W/(m K) of tunnelling, which was calculated again with the walls' scattering added to the modes' widths. The values by axis within one grain include tunnelling.", "Tunnelling isn't calculated again for the mean values without four-phonon scattering and with one isotope of each element, but is held at 0.77 W/(m K).", "By the fitted force constants, the lowest optical mode at Γ is 108 cm⁻¹, with 79% of its kinetic energy on F (34% on F3 and 24% on F2) and 20% on V; and the lowest mode of the waves that double the cell, at M, is 64 cm⁻¹, moving the atoms mostly perpendicular to c, with 46% of its kinetic energy on F (19% on F1 and 19% on F3), 30% on Mn and 21% on V. A mode can be low because its atoms are heavy, so these shares needn't show which atom is held most loosely.", "A separate calculation of its harmonic spectrum, by frozen waves, found no imaginary mode at its own wavevectors.", "The remaining notes are on the crystal's structure and ground state.", "The magnetic order is undecided, since the lowest states are too close to rank with confidence."]}, "run_times": {"this_property": ["Drawing of randomly displaced supercells: 3 s on 4 vCPUs (Intel Xeon).", "r²SCAN+U single point, 56 runs (spin-polarised): from 33 s (81 atoms, 2×2×2 k-mesh) to 8.2 min (135 atoms, 2×2×2 k-mesh) on 16 vCPUs, summing to 2.5 h.", "PBEsol+U single point, 3 runs (27 atoms, spin-polarised): from 27 s (36 k-points) to 70 s (180 k-points) on 4 vCPUs, summing to 2.3 min.", "PBEsol+U search for the lowest filling of the orbitals (27 atoms, 16 k-points, spin-polarised, light settings): 2.6 min on 4 vCPUs (AMD EPYC).", "PBEsol+U relaxation (27 atoms, 36 k-points, spin-polarised, 6 steps): 95 s on 4 vCPUs (Intel Xeon Platinum 8488C).", "PBEsol+U single point with band energies, 2 runs (27 atoms, 180 k-points, spin-polarised): 99 s (bands at 20 k-points) and 2.1 min (bands at 56 k-points) on 4 vCPUs (Intel Xeon).", "PBEsol+U DFPT permittivity and Born charges with their ground state (27 atoms, 45 k-points, further k-points of its own for the field's response, spin-polarised): 1.9 min on 16 vCPUs (Intel Xeon).", "phono3py and FourPhonon, phonon Boltzmann transport with three-phonon scattering and randomly sampled four-phonon processes, after a fit of force constants to given forces (27 atoms, 225 three-phonon q-points): 3.4 min on 16 vCPUs (AMD EPYC).", "Together these used 42 vCPU-hours."]}}